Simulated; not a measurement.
{"title": "On amorphous HfOF₂, SiCl₂(CH₃)₂ hands one Cl to one Hf atom, and leaves with one of the surface's halogen atoms", "sort": "barrier of a ligand exchange", "process": "A model of a step in thermal atomic layer etching. Materials and reagents are varied systematically, so this pair needn't be a known or workable etch.", "equation": "F* + SiCl₂(CH₃)₂ → Cl* + SiFCl(CH₃)₂", "notation": "A star marks what is bound to the surface. Each gas is the one written molecule, though some would condense or form dimers, as those of Al and Ga do strongly.", "surface": "amorphous HfOF₂. The reacting atom is one of the top Hf atoms, chosen for its bonds to F. It starts with 6 F as neighbours, of which 1 F is terminal. Only paths that hand the ligand to that atom were searched. A deeper search found a form 0.24 eV lower in r²SCAN+rVV10, from which no path was sought.", "series": [{"series": "On fluorides and fluorinated surfaces, SiCl₂(CH₃)₂ hands one Cl to a metal atom, and leaves with one of the surface's halogen atoms", "what_changes": "the surface", "here": "amorphous HfOF₂"}, {"series": "On amorphous HfOF₂, a reagent hands one Cl to one Hf atom, and leaves with one of the surface's halogen atoms", "what_changes": "the reagent", "here": "SiCl₂(CH₃)₂"}, {"series": "On amorphous HfOF₂, a compound of Si hands one Cl to one Hf atom, and leaves with one of the surface's halogen atoms", "what_changes": "the ligands that stay", "here": "SiCl₂(CH₃)₂"}], "method": {"slab": "The slab is the lowest of 16 melts that were quenched within about 25 ps by the learned potential PET-MAD with D3(BJ). Both its sides were relaxed in r²SCAN+rVV10 before its lowest atoms were held. For this record DFT relaxed all but the 36 held atoms of the slab's 104 (Hf₂₆O₂₆F₅₂), in a periodic cell of 11.80 by 11.80 Å at 90° (1.39 nm²) that is 27.5 Å high.", "dft": "Plane-wave PAW DFT, with a cutoff of 570 eV (around which the plane waves fade out), the Γ point alone, Gaussian smearing of 0.02 eV and a dipole correction. Each gas is one molecule in a box, at the same cutoff. Structures were converged on r²SCAN+rVV10's own forces, to 0.03 eV/Å unless a doubt says otherwise, by our optimiser, in which a learned potential only chooses the next point. Each energy is then a single point with a search for lower electronic states, magnetic ones included. The values in HSE06-D3(BJ), rev-vdW-DF2, RPBE and ωB97M-V are such single points on r²SCAN+rVV10's structures, and not those methods' own minima or saddles. RPBE has no dispersion term, so can put a state that dispersion binds, as it does a large adsorbed molecule, far too high.", "search": "Paths were searched with the potential PET-MAD (PET-MAD-S 1.6, learned from r²SCAN without spin), with D3(BJ) added. From 30 choices of reacting atoms it relaxed 224 poses with the bonds half made, tried to climb from 42 of them to saddles, and drove the bonds from 20 other starts, and found 24 paths, repeats included. The choices were of these sorts: Si goes to a terminal F of the same Hf atom; Si goes to a bridging F of the same Hf atom; Si goes to a terminal F that isn't bonded to that Hf atom; Si goes to a bridging F that isn't bonded to that Hf atom. 5 of the lowest paths were then tried in DFT. The record gives one that runs downhill from the gas if there is one, and otherwise the lowest, preferring those without side reactions. Each saddle has a negative curvature in DFT, and was followed down on both sides. A lower path, or another reaction altogether, may exist. Any barrier between the gas and the path's start wasn't searched for in DFT. Where a path's products lie above its saddle, it was ranked mostly by their energy in the potential. The potential also searched for deeper bound states, from about 30 starts in which the ligand had already passed.", "zero_point_terms": "They are harmonic, from the vibrations of 18 atoms at and around the reacting bonds, with all the others held.", "warnings": "The optimiser's points go through the program's interface for dynamics, which can warn of a trajectory's energy whenever the search jumps to an unrelated structure. A real change of electronic state at a given structure shows against its single point, and is then listed as a doubt."}, "known_errors": ["This sort missed our check against the temperatures at which chlorosilanes begin to exchange Cl for F on fluoride powders, which tests only an order. Over 14 cases, the path's highest point over the free reagent in r²SCAN+rVV10 put 16 of 22 like pairs (73%) in the measured order, where the mark was 75% and chance gives 50%. No other reagent or sort of surface was tested. Si(CH₃)₄, which doesn't react, lay above SiCl₄ on 5 of the 5 fluorides that have both values, where the mark was 5 of 6. No single step's measured barrier was found.", "A search with twice the effort and another seed led DFT to a highest saddle or a product over 0.1 eV lower in 8 of 28 repeated cases (by up to 1.19 eV), and to another sort of outcome in 3. On bare oxides alone, it found a lower one in 4 of 7. A finer k-mesh changed 14 cases' energies by 0.003 eV on average (0.4% of their mean size), and by at most 0.01.", "Molecules and crystals passed our check of the changes between like cases, against measured or tabulated enthalpies, which include the vibrations that these energies lack. r²SCAN+rVV10's mean errors, with their shares of the enthalpies' mean size, were 0.17 eV (5%) for 19 sublimations of halides, 0.10 eV (9%) for 13 gaseous dimers and adducts, 0.31 eV (33%) for 9 gas reactions that each exchange two to four F for Cl (half of it from InF₃ alone) and 0.33 eV (35%) for 4 reactions that form gaseous acetylacetonates. In the first two groups its values mostly lie above the enthalpies. On r²SCAN+rVV10's structures the four shares were 4, 8, 50 and 52% in HSE06-D3(BJ); 11, 10, 39 and 46% in rev-vdW-DF2; 43, 42, 41 and 53% in RPBE; 4, 5, 35 and 24% in ωB97M-V.", "Energies are electronic ones, extrapolated to no smearing, with no zero-point, thermal or entropy terms and no spin–orbit coupling. They hold for this slab and coverage, and the slab's size wasn't varied for this case."], "doubts": ["An amorphous surface has many unlike sites, and this is one site of one small model.", "Some of these results are doubtful; see the notes after them."], "reacting_bonds": {"site_and_mechanism": "Si goes to a terminal F of the same Hf atom", "bonds_to_form": ["Cl106–Hf59", "Si105–F48"], "bonds_to_break": ["Si105–Cl106"], "bonds_free_to_break_or_stay": ["F48–Hf59"]}, "outcome": "One saddle was found on the path. Off this path, a larger rise is the leaving molecule's desorption (with any later settling of the surface), after the exchange, from the most strongly bound state that a separate search found.", "values": [{"quantity": "barrier", "definition": "The energy of the saddle less that of the adsorbed complex. The path itself starts 0.35 eV above the latter, and no barrier between those two was calculated.", "eV": {"r²SCAN+rVV10": 0.98, "HSE06-D3(BJ)": 1.06, "rev-vdW-DF2": 0.94, "RPBE": 0.9, "ωB97M-V": 0.99}, "agreement": "The slab's 4 methods with dispersion span 0.12 eV, or 12% of r²SCAN+rVV10's value.", "zero_point_term_to_add_eV": {"r²SCAN+rVV10": 0.0}}, {"quantity": "saddle's energy from the gas", "definition": "The energy of the saddle less that of the reactants apart. It's negative where the saddle lies below the gas's level.", "eV": {"r²SCAN+rVV10": 0.12, "HSE06-D3(BJ)": 0.15, "rev-vdW-DF2": 0.24, "RPBE": 1.03, "ωB97M-V": 0.09}, "agreement": "The slab's 4 methods with dispersion agree on the sign, and span 0.15 eV, or 125% of r²SCAN+rVV10's value. RPBE, without dispersion, has the same sign as r²SCAN+rVV10.", "zero_point_term_to_add_eV": {"r²SCAN+rVV10": 0.03}}, {"quantity": "reverse barrier", "definition": "The energy of the saddle less that of the path's end.", "eV": {"r²SCAN+rVV10": 0.87, "HSE06-D3(BJ)": 0.9, "rev-vdW-DF2": 0.78, "RPBE": 0.72, "ωB97M-V": 0.88}, "agreement": "The slab's 4 methods with dispersion span 0.12 eV, or 14% of r²SCAN+rVV10's value.", "zero_point_term_to_add_eV": {"r²SCAN+rVV10": -0.01}}, {"quantity": "largest rise", "definition": "Each method's own largest rise from one state to a later one, between the reactants and the products, among the path's states that it calculated. In r²SCAN+rVV10 it's from the adsorbed complex to the saddle.", "eV": {"r²SCAN+rVV10": 0.98, "HSE06-D3(BJ)": 1.06, "rev-vdW-DF2": 0.94, "RPBE": 1.03, "ωB97M-V": 0.99}, "agreement": "The slab's 4 methods with dispersion span 0.12 eV, or 12% of r²SCAN+rVV10's value.", "zero_point_term_to_add_eV": {"r²SCAN+rVV10": 0.0}}, {"quantity": "adsorption energy", "definition": "The energy of the adsorbed complex less that of the reactants apart. It's negative where the gas binds, before it reacts. Only places near the reacting sites were searched.", "eV": {"r²SCAN+rVV10": -0.86, "HSE06-D3(BJ)": -0.92, "rev-vdW-DF2": -0.7, "RPBE": 0.13, "ωB97M-V": -0.9}, "agreement": "The slab's 4 methods with dispersion agree on the sign, and span 0.22 eV, or 26% of r²SCAN+rVV10's value. RPBE, without dispersion, has the opposite sign to r²SCAN+rVV10.", "zero_point_term_to_add_eV": {"r²SCAN+rVV10": 0.03}}, {"quantity": "reaction energy", "definition": "The energy of the products apart less that of the reactants apart. It's negative where the step releases energy. The surface after was relaxed from this path's end, and may not be in its lowest form.", "eV": {"r²SCAN+rVV10": -0.21, "HSE06-D3(BJ)": -0.21, "rev-vdW-DF2": -0.16, "RPBE": -0.11, "ωB97M-V": -0.2}, "agreement": "The slab's 4 methods with dispersion agree on the sign, and span 0.05 eV, or 24% of r²SCAN+rVV10's value. RPBE, without dispersion, has the same sign as r²SCAN+rVV10.", "zero_point_term_to_add_eV": {"r²SCAN+rVV10": 0.0}}, {"quantity": "reaction energy before anything leaves", "definition": "The energy of the path's end less that of the reactants apart.", "eV": {"r²SCAN+rVV10": -0.75, "HSE06-D3(BJ)": -0.75, "rev-vdW-DF2": -0.53, "RPBE": 0.31, "ωB97M-V": -0.79}, "agreement": "The slab's 4 methods with dispersion agree on the sign, and span 0.26 eV, or 35% of r²SCAN+rVV10's value. RPBE, without dispersion, has the opposite sign to r²SCAN+rVV10.", "zero_point_term_to_add_eV": {"r²SCAN+rVV10": 0.04}}, {"quantity": "desorption energy of what leaves", "definition": "The energy of the products apart less that of the path's end. It includes the surface's relaxation afterwards, and no barrier to it was searched for.", "eV": {"r²SCAN+rVV10": 0.54, "HSE06-D3(BJ)": 0.54, "rev-vdW-DF2": 0.38, "RPBE": -0.42, "ωB97M-V": 0.58}, "agreement": "The slab's 4 methods with dispersion agree on the sign, and span 0.20 eV, or 37% of r²SCAN+rVV10's value. RPBE, without dispersion, has the opposite sign to r²SCAN+rVV10.", "zero_point_term_to_add_eV": {"r²SCAN+rVV10": -0.03}}, {"quantity": "reaction energy once the surface has settled", "definition": "The same equation's energy, with the surface after in the lowest form that a separate search found for the ligand on that atom. It was relaxed by DFT, at a cutoff of 570 eV throughout, and no path to it was calculated. This record's doubts don't cover that form. It counts from the lower form of the starting surface, and not from the path's own. Any moves count from a rebuilt surface, 0.24 eV below the prepared one in r²SCAN+rVV10, in which the Hf atom has moved 2.1 Å and has 6 F and 1 O as neighbours. r²SCAN+rVV10 chose those forms, and in RPBE the path's own starting surface is lower, and in RPBE the path's own product is lower.", "eV": {"r²SCAN+rVV10": -0.23, "rev-vdW-DF2": -0.17, "RPBE": -0.1, "HSE06-D3(BJ)": -0.22, "ωB97M-V": -0.22}, "agreement": "The slab's 4 methods with dispersion agree on the sign, and span 0.06 eV, or 26% of r²SCAN+rVV10's value. RPBE, without dispersion, has the same sign as r²SCAN+rVV10."}, {"quantity": "energy of the deepest bound state that a separate search found", "definition": "From the reactants apart. The potential proposed it, and DFT relaxed it. The way into it wasn't calculated. In it the exchange is done, and the molecule that is to leave is still adsorbed. It has the bonds F48–Hf53 2.22, F48–Si105 1.68, Hf59–Cl106 2.32, Si105–Cl107 2.04, Si105–C108 1.83 and Si105–C112 1.83 Å.", "eV": {"r²SCAN+rVV10": -1.42, "HSE06-D3(BJ)": -1.4, "rev-vdW-DF2": -1.1, "RPBE": -0.12, "ωB97M-V": -1.44}, "agreement": "The slab's 4 methods with dispersion agree on the sign, and span 0.34 eV, or 24% of r²SCAN+rVV10's value. RPBE, without dispersion, has the same sign as r²SCAN+rVV10."}, {"quantity": "rise from that state", "definition": "The energy of the leaving gas and the surface after the step, less that state's. It is the leaving molecule's desorption (with any later settling of the surface), after the exchange, from the most strongly bound state that a separate search found. It matters only if the molecule reaches that state. The other values count from the path's own states.", "eV": {"r²SCAN+rVV10": 1.21, "HSE06-D3(BJ)": 1.19, "rev-vdW-DF2": 0.94, "RPBE": 0.01, "ωB97M-V": 1.23}, "agreement": "The slab's 4 methods with dispersion span 0.29 eV, or 24% of r²SCAN+rVV10's value."}], "rate_constants": {"about": "log₁₀ of rates in s⁻¹ over one saddle at one site, by harmonic transition-state theory. Each takes its method's energies, and r²SCAN+rVV10's quantum vibrations of the atoms that the zero-point terms cover, with those under 50 cm⁻¹ raised to that. The spread is that of the methods with dispersion. It isn't the whole error, since tunnelling, other paths, anharmonic motion and the other atoms' entropy are left out. None is given where a barrier is too low for the theory, or from a molecule that the method binds by under 3kT. They haven't been checked against measurements, and aren't rates of growth or etching.", "tables": [{"of": "From the gas over the saddle. It's for a free site and an ideal gas at 1 Torr, and holds while adsorbed molecules mostly desorb again. None is given where they would mostly fill the site.", "rates": [{"celsius": 150, "log10_per_second": {"r²SCAN+rVV10": -2.4, "HSE06-D3(BJ)": -2.7, "rev-vdW-DF2": -3.9, "RPBE": -13.3, "ωB97M-V": -2.1}, "spread_in_decades": 1.8}, {"celsius": 250, "log10_per_second": {"r²SCAN+rVV10": -1.9, "HSE06-D3(BJ)": -2.2, "rev-vdW-DF2": -3.2, "RPBE": -10.7, "ωB97M-V": -1.7}, "spread_in_decades": 1.5}, {"celsius": 350, "log10_per_second": {"r²SCAN+rVV10": -1.6, "HSE06-D3(BJ)": -1.8, "rev-vdW-DF2": -2.6, "RPBE": -9.0, "ωB97M-V": -1.4}, "spread_in_decades": 1.2}]}, {"of": "From the adsorbed complex over the saddle. The molecule can desorb instead, so this doesn't rank gases by how readily they react.", "rates": [{"celsius": 150, "log10_per_second": {"r²SCAN+rVV10": 0.2, "HSE06-D3(BJ)": -0.8, "rev-vdW-DF2": 0.7, "RPBE": null, "ωB97M-V": 0.1}, "spread_in_decades": 1.5}, {"celsius": 250, "log10_per_second": {"r²SCAN+rVV10": 2.4, "HSE06-D3(BJ)": 1.6, "rev-vdW-DF2": 2.8, "RPBE": null, "ωB97M-V": 2.3}, "spread_in_decades": 1.2}, {"celsius": 350, "log10_per_second": {"r²SCAN+rVV10": 4.0, "HSE06-D3(BJ)": 3.3, "rev-vdW-DF2": 4.2, "RPBE": null, "ωB97M-V": 3.8}, "spread_in_decades": 0.9}]}, {"of": "Backwards from the path's end over the saddle. The molecule can desorb instead, so this doesn't rank gases by how readily they react.", "rates": [{"celsius": 150, "log10_per_second": {"r²SCAN+rVV10": 1.9, "HSE06-D3(BJ)": 1.5, "rev-vdW-DF2": 2.9, "RPBE": null, "ωB97M-V": 1.7}, "spread_in_decades": 1.4}, {"celsius": 250, "log10_per_second": {"r²SCAN+rVV10": 3.8, "HSE06-D3(BJ)": 3.5, "rev-vdW-DF2": 4.7, "RPBE": null, "ωB97M-V": 3.7}, "spread_in_decades": 1.2}, {"celsius": 350, "log10_per_second": {"r²SCAN+rVV10": 5.2, "HSE06-D3(BJ)": 4.9, "rev-vdW-DF2": 5.9, "RPBE": null, "ωB97M-V": 5.1}, "spread_in_decades": 1.0}]}]}, "notes": ["Where two minima follow each other on the path, the saddle between them wasn't located. They can differ in conformation or in bonding."], "states": {"about": "All of these are r²SCAN+rVV10's, unless a key names another method. An atom's number is its place in the cell, and a bonded neighbour is any atom within about 1.3 times the sum of the covalent radii, which at a saddle can be a mere contact. Energies count from the surface before the step, with any arriving gas far away. An imaginary wavenumber is from DFT's curvature along a direction that the optimiser's model gave, so its size is a lower limit. A slab's gap and edges are those of the whole thin slab at its k-points, surface states and underside included, so they aren't the material's own. Where a molecule has no bound empty level, its LUMO is a state of its box. The dipole is the whole cell's, and is positive where its positive end is on top.", "in_order": [{"state": "the surface before the step", "is": "a minimum", "lengths_Å": {"F48–Hf59": 1.87}, "bonded_neighbours_Å": {"F48": "Hf59 1.87", "Hf59": "F48 1.87, F14 2.01, F25 2.02, F28 2.05, F40 2.07, F46 2.12"}, "bader_charges_e": {"F48": -0.66, "Hf59": 2.9}, "gap_eV": {"r²SCAN+rVV10": 5.26, "HSE06-D3(BJ)": 6.54}, "band_edges_from_the_vacuum_eV": {"r²SCAN+rVV10": {"highest_filled": -8.98, "lowest_empty": -3.72}, "HSE06-D3(BJ)": {"highest_filled": -9.8, "lowest_empty": -3.26}}, "dipole_e_Å": -0.28}, {"state": "the arriving gas", "is": "a molecule of SiC₂H₆Cl₂", "lengths_Å": {"Si105–Cl106": 2.06}, "bonded_neighbours_Å": {"Si105": "C108 1.85, C112 1.85, Cl106 2.06, Cl107 2.06", "Cl106": "Si105 2.06"}, "bader_charges_e": {"Si105": 2.97, "Cl106": -0.79}, "homo_lumo_gap_eV": {"r²SCAN+rVV10": 7.34, "HSE06-D3(BJ)": 7.61}}, {"state": "the adsorbed complex", "is": "a minimum off the path, the lowest that was found with the gas whole, which may lie at another site", "energy_eV": -0.86, "lengths_Å": {"Si105–Cl106": 2.14, "Cl106–Hf53": 2.76, "H109–F5": 2.26}, "bonded_neighbours_Å": {"F5": "Hf75 1.90", "Hf53": "F13 1.94, O90 1.97, O104 2.03, O89 2.05, O103 2.16, Cl106 2.76", "Si105": "C108 1.83, C112 1.84, Cl107 2.04, Cl106 2.14", "Cl106": "Si105 2.14, Hf53 2.76", "H109": "C108 1.09"}, "bader_charges_e": {"F5": -0.71, "Hf53": 2.72, "Si105": 2.95, "Cl106": -0.76, "H109": 0.07, "sum over the atoms from the gas": 0.09}, "gap_eV": {"r²SCAN+rVV10": 5.08, "HSE06-D3(BJ)": 6.19}, "dipole_e_Å": 0.34, "other_bonds_since_the_reactants": "Hf53–Cl106 formed"}, {"state": "the path's start", "is": "a minimum", "energy_eV": -0.51, "lengths_Å": {"Cl106–Hf59": 3.93, "Si105–F48": 3.87, "Si105–Cl106": 2.08, "F48–Hf59": 1.88}}, {"state": "intermediate 1", "is": "a minimum", "energy_eV": -0.43, "lengths_Å": {"Cl106–Hf59": 2.84, "Si105–F48": 3.22, "Si105–Cl106": 2.14, "F48–Hf59": 1.9}}, {"state": "the saddle", "is": "a saddle", "energy_eV": 0.12, "lengths_Å": {"Cl106–Hf59": 2.46, "Si105–F48": 1.88, "Si105–Cl106": 2.59, "F48–Hf59": 2.08}, "angles_deg": {"Si105–Cl106–Hf59": 89, "F48–Hf59–Cl106": 70, "Cl106–Si105–F48": 70, "Hf59–F48–Si105": 128}, "imaginary_wavenumber_per_cm": 127, "bonded_neighbours_Å": {"F48": "Si105 1.88, Hf59 2.08", "Hf59": "F14 2.05, F25 2.06, F28 2.07, F48 2.08, F40 2.09, F46 2.10, Cl106 2.46", "Si105": "C112 1.84, C108 1.84, F48 1.88, Cl107 2.09, Cl106 2.59", "Cl106": "Hf59 2.46, Si105 2.59"}, "bader_charges_e": {"F48": -0.82, "Hf59": 2.87, "Si105": 2.93, "Cl106": -0.63}, "gap_eV": {"r²SCAN+rVV10": 4.56, "HSE06-D3(BJ)": 5.68}, "dipole_e_Å": 0.02}, {"state": "the path's end", "is": "a minimum", "energy_eV": -0.75, "lengths_Å": {"Cl106–Hf59": 2.33, "Si105–F48": 1.67, "Si105–Cl106": 3.79, "F48–Hf59": 2.32}, "bonded_neighbours_Å": {"F48": "Si105 1.67, Hf59 2.32", "Hf59": "F25 2.03, F14 2.04, F28 2.08, F40 2.13, F46 2.14, F48 2.32, Cl106 2.33", "Si105": "F48 1.67, C108 1.83, C112 1.84, Cl107 2.04", "Cl106": "Hf59 2.33"}, "bader_charges_e": {"F48": -0.87, "Hf59": 2.84, "Si105": 3.05, "Cl106": -0.6}, "gap_eV": {"r²SCAN+rVV10": 4.87, "HSE06-D3(BJ)": 6.01}, "dipole_e_Å": 0.17}, {"state": "the surface after the step", "is": "a minimum", "lengths_Å": {"Cl106–Hf59": 2.3}, "bonded_neighbours_Å": {"Hf59": "F14 2.01, F25 2.02, F28 2.05, F40 2.06, F46 2.12, Cl106 2.30", "Cl106": "Hf59 2.30"}, "bader_charges_e": {"Hf59": 2.82, "Cl106": -0.58}, "gap_eV": {"r²SCAN+rVV10": 5.23, "HSE06-D3(BJ)": 6.5}, "band_edges_from_the_vacuum_eV": {"r²SCAN+rVV10": {"highest_filled": -8.92, "lowest_empty": -3.69}, "HSE06-D3(BJ)": {"highest_filled": -9.73, "lowest_empty": -3.23}}, "dipole_e_Å": -0.23}, {"state": "the leaving gas", "is": "a molecule of SiC₂H₆ClF", "lengths_Å": {"Si105–F48": 1.6}, "bonded_neighbours_Å": {"F48": "Si105 1.60", "Si105": "F48 1.60, C108 1.84, C112 1.84, Cl107 2.06"}, "bader_charges_e": {"F48": -0.87, "Si105": 3.08}, "homo_lumo_gap_eV": {"r²SCAN+rVV10": 7.41, "HSE06-D3(BJ)": 7.7}}]}, "structures": {"about": "Positions in Å of the reacting groups and the atoms that hold them, with the vacuum along +z. The minima and saddles are r²SCAN+rVV10's. The slab is periodic in its plane, so two bonded atoms may be printed a cell apart.", "the path's start": "F14 -1.85 12.49 15.26; F25 -4.43 9.53 15.62; F28 -4.69 12.67 15.11; F40 -1.76 10.00 16.16; F46 -2.99 10.32 13.88; F48 -3.74 11.47 17.57; Hf59 -3.35 11.24 15.75; Si105 -1.36 14.28 18.77; Cl106 -0.49 12.50 18.14; Cl107 0.00 15.78 18.42; C108 -1.65 14.13 20.59; H109 -2.32 13.30 20.79; H110 -0.71 13.96 21.11; H111 -2.10 15.05 20.97; C112 -2.90 14.60 17.79; H113 -2.71 14.53 16.72; H114 -3.68 13.89 18.08; H115 -3.27 15.61 17.98", "the saddle": "F14 -1.86 12.43 15.22; F25 -4.32 9.39 15.65; F28 -4.61 12.74 15.05; F40 -1.78 9.98 16.15; F46 -3.08 10.43 13.93; F48 -5.08 11.26 17.08; Hf59 -3.42 11.23 15.83; Si105 -5.31 12.25 18.66; Cl106 -2.80 12.18 18.02; Cl107 -4.54 13.05 20.44; C108 -6.32 10.84 19.30; H109 -7.03 10.51 18.54; H110 -5.67 10.00 19.55; H111 -6.84 11.14 20.21; C112 -6.03 13.69 17.78; H113 -5.26 14.35 17.38; H114 -6.66 13.36 16.95; H115 -6.63 14.28 18.47", "the path's end": "F14 -1.86 12.42 15.24; F25 -4.39 9.49 15.72; F28 -4.56 12.81 15.07; F40 -1.79 9.91 16.00; F46 -3.13 10.44 13.94; F48 -5.47 11.51 16.97; Hf59 -3.42 11.27 15.89; Si105 -6.51 12.09 18.14; Cl106 -2.74 11.70 18.08; Cl107 -5.44 13.48 19.19; C108 -6.89 10.65 19.20; H109 -7.44 9.89 18.65; H110 -5.97 10.20 19.58; H111 -7.49 10.96 20.06; C112 -7.88 12.99 17.31; H113 -7.50 13.93 16.89; H114 -8.36 12.40 16.54; H115 -8.62 13.25 18.07", "the deeper bound state": "F14 9.97 0.76 15.28; F25 7.42 -2.25 15.70; F28 7.16 0.79 15.09; F40 10.17 -1.75 16.16; F46 8.82 -1.48 13.91; F48 4.59 -3.29 16.53; Hf53 3.69 -2.65 14.61; Hf59 8.56 -0.57 15.79; Si105 4.76 -3.82 18.12; Cl106 8.24 -0.01 18.02; Cl107 5.67 -2.21 18.99; C108 5.89 -5.26 18.03; H109 6.83 -5.00 17.55; H110 6.11 -5.62 19.04; H111 5.43 -6.07 17.46; C112 3.08 -4.03 18.79; H113 3.14 -4.25 19.86; H114 2.48 -3.13 18.67; H115 2.57 -4.86 18.30"}, "notes_on_the_results": {"doubts": ["In the adsorbed complex, from which the barrier counts, the gas is bonded to Hf53 and not to the reacting site. It binds there by 0.86 eV in r²SCAN+rVV10, so much of that value may be its release, and not the reaction's own barrier."]}, "run_times": ["search for a molecule's low forms with the learned potential OrbMol-v2, 2 runs (11 atoms): 19 s each on 8 vCPUs (AMD EPYC).", "search for the step's paths with the learned potential PET-MAD and D3(BJ) (115 atoms): 7,206 s on 16 vCPUs (AMD EPYC).", "r²SCAN+rVV10 relaxation, with the learned potential PET-MAD choosing the steps, 15 runs (104 to 115 atoms): 48 to 218 s each on 16 vCPUs (AMD EPYC, AMD EPYC 9755, Intel Xeon, Intel Xeon 6975P-C, Intel Xeon Platinum 8259CL).", "r²SCAN+rVV10 single point, with a search for lower electronic states, 19 runs (104 to 115 atoms): 94 to 261 s each on 16 vCPUs (AMD EPYC, AMD EPYC 9755, Intel Xeon, Intel Xeon 6975P-C).", "r²SCAN+rVV10 relaxation of a molecule in the DFT code, with the learned potential PET-MAD choosing the steps, 3 runs (11 atoms): 19 to 40 s each on 8 vCPUs (AMD EPYC, AMD EPYC 9755).", "r²SCAN+rVV10 single point of a molecule in the DFT code, with a search for lower electronic states, 5 runs (11 atoms): 28 to 54 s each on 8 vCPUs (AMD EPYC, AMD EPYC 9755).", "r²SCAN+rVV10 search for saddles and their ends in the DFT code, with the learned potential PET-MAD choosing the steps (115 atoms): 1,732 s on 16 vCPUs (AMD EPYC).", "rev-vdW-DF2 single point of a molecule in the DFT code, with a search for lower electronic states, 4 runs (11 atoms): 26 to 34 s each on 8 vCPUs (AMD EPYC, AMD EPYC 9755).", "RPBE single point of a molecule in the DFT code, with a search for lower electronic states, 4 runs (11 atoms): 14 to 18 s each on 8 vCPUs (AMD EPYC, Intel Xeon 6975P-C).", "HSE06-D3(BJ) single point of a molecule in the DFT code, with a search for lower electronic states, 4 runs (11 atoms): 33 to 70 s each on 8 vCPUs (AMD EPYC, AMD EPYC 9755).", "ωB97M-V single point of a molecule in the DFT code, with a search for lower electronic states, 2 runs (11 atoms): 112 to 136 s each on 8 vCPUs (AMD EPYC, AMD EPYC 9755).", "rev-vdW-DF2 single point, with a search for lower electronic states, 4 runs (104 to 115 atoms): 104 to 167 s each on 16 vCPUs (AMD EPYC 9755, Intel Xeon, Intel Xeon 6975P-C).", "RPBE single point, with a search for lower electronic states, 4 runs (104 to 115 atoms): 43 to 126 s each on 16 vCPUs (AMD EPYC, AMD EPYC 9755).", "HSE06-D3(BJ) single point, with a search for lower electronic states (104 atoms): 17 s on one H200.", "ωB97M-V single point, with a search for lower electronic states (104 atoms): 42 s on one H200.", "rev-vdW-DF2 single points on 4 structures in the DFT code, with a search for lower electronic states (115 atoms): 251 s on 16 vCPUs (AMD EPYC).", "RPBE single points on 4 structures in the DFT code, with a search for lower electronic states (115 atoms): 297 s on 16 vCPUs (AMD EPYC).", "HSE06-D3(BJ) single points on 4 structures in the DFT code, with a search for lower electronic states (115 atoms): 88 s on one H100.", "ωB97M-V single points on 4 structures in the DFT code, with a search for lower electronic states (115 atoms): 297 s on one H100.", "r²SCAN+rVV10 force constants by finite differences in the DFT code, 5 runs (104 to 115 atoms): 546 to 1,499 s each on 16 vCPUs (AMD EPYC, Intel Xeon).", "r²SCAN+rVV10 force constants by finite differences in the DFT code, 2 runs (11 atoms): 260 to 431 s each on 8 vCPUs (AMD EPYC, AMD EPYC 9755).", "search for bound states with the learned potential PET-MAD and D3(BJ) (115 atoms): 320 s on 16 vCPUs (AMD EPYC).", "HSE06-D3(BJ) single point, with a search for lower electronic states, 3 runs (104 to 115 atoms): 24 s each on one H100.", "ωB97M-V single point, with a search for lower electronic states, 3 runs (104 to 115 atoms): 55 to 65 s each on one H100.", "search for low forms with the learned potential PET-MAD and D3(BJ), 3 runs (99 to 104 atoms): 756 to 4,129 s each on 16 vCPUs (AMD EPYC).", "search for low forms with the learned potential PET-MAD and D3(BJ) (104 atoms): 1,740 s on 32 vCPUs (AMD EPYC).", "r²SCAN+rVV10 relaxation of a molecule in the DFT code, with the learned potential OrbMol-v2 choosing the steps, 2 runs (11 atoms): 19 to 20 s each on 16 vCPUs (AMD EPYC).", "a run of the DFT code that needed more memory, 2 runs (11 atoms): 52 to 53 s each on 8 vCPUs (AMD EPYC).", "ωB97M-V single point of a molecule in the DFT code, with a search for lower electronic states, 2 runs (11 atoms): 19 to 21 s each on one H200."]}